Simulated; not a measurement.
{"formula": "GaCrAsO6", "space_group": "P4_2nm", "property": "orbital make-up of the electronic states", "method": {"name": "r²SCAN+U (U = 1 eV on Cr), with Löwdin's projections of the states", "program": "our DFT code", "known_error": "In our tests on eleven compounds of Cr to Ni, VASP's U, which acts on other orbitals than our DFT code's, gave the d states 1 to 9 points more of the valence edge, in one made the lowest empty state another band's, and moved the d states' centre up by up to 0.4 eV and the anion's p down by up to 0.6 in the five where those were compared, while another choice of orbitals often changes a share by 10 to 60% of itself."}, "notes": ["Our DFT code projects the states on free atoms' orbitals, made orthogonal by Löwdin's method, and our own script averages over energy, so counts and shares are approximate.", "A shell's centre is the mean energy of the middle 80% of its filled states, over all its element's atoms, and its marks are the means around their 10% and 90% points. Its count includes its share of the bonds, so a formally empty shell has one too.", "What a shell has below the lowest energy that is counted, as in the 2s bands of N, O and F, is left out, so its count can be short.", "Energies are from the valence-band top, and states are counted down to −12 eV, or −17 for Ga 4s and As 4s. A shell may have gaps between its marks, so its centre is a mean and needn't be a level. Weight in a distant band can pull a mark far out, and the centre too.", "The U lowers the filled states of the shell that it acts on and raises the empty ones, so these figures depend on its size.", "The shares of the highest filled and the lowest empty state are means over any states that are degenerate with them. Those within 0.3 eV can differ, since a flatter band nearby can outweigh that state.", "The rest of the states lies in shells that aren't named, such as most elements' outer s, or in no orbital, as between the atoms. Most metals' empty p shells aren't projected on, so their neighbours' counts and shares take in part of that weight.", "The remaining notes are on the crystal's structure and ground state.", "r²SCAN+U can choose the wrong magnetic order, or give one to a crystal that really has none."], "caution": "The crystal's structure or ground state is in some doubt; see the notes after the results.", "structure": {"cell": {"a": 4.417, "c": 8.721}, "sites": [["Ga", "2a", 0, 0, 0], ["Cr", "2a", 0, 0, 0.3307], ["As", "2a", 0, 0, 0.6647], ["O", "4c", 0.1882, 0.1882, 0.5043], ["O", "4c", 0.1957, 0.1957, 0.8239], ["O", "4c", 0.206, 0.206, 0.1684]], "relaxed_in": "r²SCAN+U (U = 1 eV on Cr)", "starting_structure": "a calculated one from the Alexandria database"}, "values": {"filled_shells": {"Ga 4s": {"electrons_per_atom": 0.5, "centre_eV": -6.8, "lower_mark_eV": -9.3, "upper_mark_eV": -3.5}, "Ga 4p": {"electrons_per_atom": 0.7, "centre_eV": -4.88, "lower_mark_eV": -7.6, "upper_mark_eV": -2.4}, "Cr 3d": {"electrons_per_atom": 3.9, "centre_eV": -3.29, "lower_mark_eV": -6.4, "upper_mark_eV": -0.8}, "As 4s": {"electrons_per_atom": 0.7, "centre_eV": -10.25, "lower_mark_eV": -11.2, "upper_mark_eV": -7.4}, "As 4p": {"electrons_per_atom": 1.2, "centre_eV": -6.28, "lower_mark_eV": -7.6, "upper_mark_eV": -3.7}, "O 2p": {"electrons_per_atom": 4.9, "centre_eV": -3.47, "lower_mark_eV": -7.0, "upper_mark_eV": -1.1}}, "shares_within_0.3_eV_of_the_valence_band_top_percent": {"O 2p": 61, "Cr 3d": 35, "the rest": 2}, "shares_within_0.3_eV_of_the_conduction_band_bottom_percent": {"Cr 3d": 59, "O 2p": 36, "Ga 4p": 1, "the rest": 4}, "shares_of_the_highest_filled_state_percent": {"O 2p": 61, "Cr 3d": 37, "the rest": 2}, "shares_of_the_lowest_empty_state_percent": {"Cr 3d": 62, "O 2p": 32, "Ga 4p": 1, "the rest": 4}, "other_spins_edge_below_the_valence_band_top_eV": 0.24, "other_spins_edge_above_the_conduction_band_bottom_eV": 1.9, "top_and_bottom_have_opposite_spins": false}, "ground_state": {"method": "r²SCAN+U", "program": "our DFT code", "energy_above_hull_meV_per_atom": 36, "magnetic_order": "ferromagnetic"}, "notes_on_the_results": {"notes": ["The remaining notes are on the crystal's structure and ground state.", "The electrons with a U may settle in several states, and this is the lowest that a search found in this cell.", "In our tests on oxides of tetravalent or pentavalent Cr, so narrow a gap in r²SCAN with a U was typically a quarter of HSE06's. So it may be several times too narrow, though the only one that we could set against measurement was too wide."]}, "run_times": {"this_property": ["Our DFT code, r²SCAN+U single point with density of states (18 atoms, 196 k-points, 1,183-point k-mesh for the density of states, spin-polarised): 48 s on 16 vCPUs (AMD EPYC)."]}}